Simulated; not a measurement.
{"formula": "C18H18CuN8O16", "space_group": "P-1", "property": "orbital make-up of the electronic states", "method": {"name": "r²SCAN+rVV10, with Löwdin's projections of the states", "program": "our DFT code", "known_error": "In our tests on 61 crystals, our DFT code and VASP agreed within 0.05 eV on a centre and 1 point on a share nine times in ten, but another choice of orbitals often changes a share by 10 to 60% of itself, and typically moves a centre by 0.1 eV, or by 0.3 for an early metal's d and 0.7 for a metal's p."}, "notes": ["Our DFT code projects the states on free atoms' orbitals, made orthogonal by Löwdin's method, and our own script averages over energy, so counts and shares are approximate.", "A shell's centre is the mean energy of the middle 80% of its filled states, over all its element's atoms, and its marks are the means around their 10% and 90% points. Its count includes its share of the bonds, so a formally empty shell has one too.", "What a shell has below the lowest energy that is counted, as in the 2s bands of N, O and F, is left out, so its count can be short.", "Energies are from the valence-band top, and states are counted down to −12 eV. A shell may have gaps between its marks, so its centre is a mean and needn't be a level. Weight in a distant band can pull a mark far out, and the centre too.", "The shares of the highest filled and the lowest empty state are means over any states that are degenerate with them. Those within 0.3 eV can differ, since a flatter band nearby can outweigh that state.", "The rest of the states lies in shells that aren't named, such as most elements' outer s, or in no orbital, as between the atoms. Most metals' empty p shells aren't projected on, so their neighbours' counts and shares take in part of that weight.", "The remaining notes are on the crystal's structure and ground state.", "Without a U, the gap in r²SCAN+rVV10 of a compound with moments on an open d shell can be several times too narrow.", "r²SCAN+rVV10 can choose the wrong magnetic order, or give one to a crystal that really has none."], "caution": "The crystal's structure or ground state is in some doubt; see the notes after the results.", "values": {"filled_shells": {"Cu 3d": {"electrons_per_atom": 9.2, "centre_eV": -2.01, "lower_mark_eV": -4.6, "upper_mark_eV": -0.6}, "C 2p": {"electrons_per_atom": 2.5, "centre_eV": -5.31, "lower_mark_eV": -8.7, "upper_mark_eV": -1.7}, "O 2p": {"electrons_per_atom": 4.4, "centre_eV": -3.84, "lower_mark_eV": -8.4, "upper_mark_eV": -1.2}, "N 2p": {"electrons_per_atom": 2.1, "centre_eV": -7.15, "lower_mark_eV": -8.8, "upper_mark_eV": -2.1}, "H 1s": {"electrons_per_atom": 0.6, "centre_eV": -5.4, "lower_mark_eV": -8.7, "upper_mark_eV": -2.7}}, "shares_within_0.3_eV_of_the_valence_band_top_percent": {"O 2p": 47, "C 2p": 25, "Cu 3d": 22, "N 2p": 2, "H 1s": 1, "the rest": 3}, "shares_within_0.3_eV_of_the_conduction_band_bottom_percent": {"Cu 3d": 49, "O 2p": 30, "C 2p": 10, "N 2p": 5, "H 1s": 1, "the rest": 5}, "shares_of_the_highest_filled_state_percent": {"O 2p": 47, "C 2p": 27, "Cu 3d": 19, "N 2p": 2, "H 1s": 1, "the rest": 3}, "shares_of_the_lowest_empty_state_percent": {"Cu 3d": 55, "O 2p": 27, "C 2p": 8, "N 2p": 3, "H 1s": 1, "the rest": 6}, "other_spins_edge_below_the_valence_band_top_eV": 0.21, "other_spins_edge_above_the_conduction_band_bottom_eV": 0.3, "top_and_bottom_have_opposite_spins": true}, "structure": {"cell": {"a": 7.924, "b": 8.18, "c": 9.373, "alpha": 74.74, "beta": 91.36, "gamma": 87.44}, "sites": [["Cu", "1a", 0, 0, 0], ["C", "2i", 0.0572, 0.2825, 0.7502], ["C", "2i", 0.109, 0.1897, 0.6461], ["C", "2i", 0.1092, 0.4541, 0.7129], ["C", "2i", 0.2052, 0.524, 0.5954], ["C", "2i", 0.207, 0.2577, 0.527], ["C", "2i", 0.2536, 0.4236, 0.5023], ["C", "2i", 0.3338, 0.856, 0.9929], ["C", "2i", 0.4043, 0.3065, 0.0054], ["C", "2i", 0.4861, 0.0522, 0.2136], ["O", "2i", 0.019, 0.7742, 0.1311], ["O", "2i", 0.0553, 0.0349, 0.2546], ["O", "2i", 0.0854, 0.4318, 0.1582], ["O", "2i", 0.1409, 0.929, 0.5982], ["O", "2i", 0.1763, 0.6344, 0.8536], ["O", "2i", 0.2291, 0.9785, 0.9383], ["O", "2i", 0.3781, 0.648, 0.3489], ["O", "2i", 0.4302, 0.3969, 0.3184], ["N", "2i", 0.0624, 0.0169, 0.6648], ["N", "2i", 0.0631, 0.5598, 0.8111], ["N", "2i", 0.3597, 0.4936, 0.3814], ["N", "2i", 0.4765, 0.8357, 0.9296], ["H", "2i", 0.2442, 0.6527, 0.577], ["H", "2i", 0.2439, 0.1823, 0.4528], ["H", "2i", 0.3111, 0.7626, 0.0965], ["H", "2i", 0.2791, 0.2588, -0.0022], ["H", "2i", 0.3496, 0.0481, 0.2225], ["H", "2i", 0.3981, 0.3935, 0.0754], ["H", "2i", 0.4441, 0.3723, 0.8957], ["H", "2i", 0.459, 0.0747, 0.7769], ["H", "2i", 0.4611, 0.8997, 0.6976]], "relaxed_in": "r²SCAN+rVV10", "starting_structure": "a measured one from the Crystallography Open Database"}, "ground_state": {"method": "r²SCAN+rVV10", "program": "our DFT code", "energy_above_hull_meV_per_atom": 515, "magnetic_order": "ferromagnetic", "kind_of_order_is_decided_in_this_method": false}, "notes_on_the_results": {"notes": ["The remaining notes are on the crystal's structure and ground state.", "Its volume ends 8% smaller than in the measured structure from which it began. The calculation leaves out thermal and zero-point expansion.", "The magnetic order is undecided, since the lowest states are too close to rank with confidence. The spins lie 7.9 Å or more apart and hardly couple, so they would be paramagnetic at all but the lowest temperatures."]}, "run_times": {"this_property": ["Our DFT code, r²SCAN+rVV10 single point with density of states (61 atoms, 48 k-points, 294-point k-mesh for the density of states, spin-polarised): 8.2 min on 16 vCPUs (Intel Xeon)."]}}